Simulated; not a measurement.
{"formula": "NiRh3Zn2", "space_group": "Cmmm", "property": "Bader charges", "method": {"name": "r²SCAN, with Bader's analysis of the density", "program": "our DFT code", "known_error": "In our tests on over 100 crystals, our DFT code's and VASP's mean charges of an element differed by 0.01 e in the median, and by about 0.3 e at most, in perchlorates, where our DFT code's match a calculation with all the electrons."}, "notes": ["A Bader charge is not an oxidation state: in a salt it's usually smaller, and in an alloy it also counts how the atoms share the space.", "Our own script averages the atoms' charges, and gives any maximum of the density on a bond between two like atoms of a non-metal or metalloid to those atoms.", "Electrons between the atoms, as in an electride, count as an atom's unless the density has a maximum there.", "The remaining notes are on the crystal's structure and ground state.", "r²SCAN can give a metal moments that are too large, or that the real one lacks, and can choose the wrong order."], "structure": {"cell": {"a": 4.188, "b": 12.581, "c": 5.945}, "sites": [["Ni", "4i", 0, 0.1648, 0], ["Rh", "4k", 0, 0, 0.2473], ["Rh", "8n", 0, 0.3312, 0.2434], ["Zn", "2b", 0.5, 0, 0], ["Zn", "2c", 0.5, 0, 0.5], ["Zn", "4j", 0, 0.1666, 0.5]], "relaxed_in": "r²SCAN", "starting_structure": "a calculated one from the Alexandria database"}, "values": {"mean_charges_e": {"Ni": 0.31, "Rh": -0.4, "Zn": 0.45}, "mean_basin_volumes_Å3": {"Ni": 10.3, "Rh": 15.7, "Zn": 10.4}}, "ground_state": {"method": "r²SCAN", "program": "our DFT code", "energy_above_hull_meV_per_atom": 29, "magnetic_order": "ferromagnetic"}, "run_times": {"this_property": ["Our DFT code, r²SCAN single point with Bader charges (12 atoms, 576 k-points, spin-polarised): 44 s on 16 vCPUs (AMD EPYC)."]}}